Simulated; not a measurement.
{"formula": "Ca2RuIrGe2", "space_group": "Ibam", "property": "Mössbauer parameters", "of": {"nucleus": "99Ru"}, "method": {"name": "r²SCAN", "program": "dft", "known_error": "In our tests its isomer shifts missed 11 measured ones by 0.06 mm/s on average, of a range of 1.9."}, "notes": ["The parameters are for atoms at rest. Velocities are for the γ ray of 89.4 keV. The coupling is eQVzz, for the excited level's tabulated quadrupole moment Q of +231 mb (Stone, IAEA, INDC(NDS)-0833, 2021).", "The isomer shift is against Ru metal, from the density at the nucleus by a straight line that is fitted to the measured shifts of 11 sites. Four of those are complex ions, which we calculated in salts of our own choice. We haven't compared this nucleus's calculated couplings with measured ones.", "Spin–orbit coupling is left out, which can move the gradients at and beside Ir. In our tests it moved some heavy elements' by next to nothing, and Bi's in Bi₂Se₃ by over half.", "Where the asymmetry is near 1, the signs and Vzz's axis say little."], "structure": {"cell": {"a": 6.032, "b": 13.479, "c": 6.029}, "sites": [["Ca", "8j", 0.2462, 0.3407, 0], ["Ru", "4a", 0, 0, 0.25], ["Ir", "4b", 0.5, 0, 0.25], ["Ge", "8j", 0.2431, 0.0967, 0]], "relaxed_in": "r²SCAN", "starting_structure": "a calculated one from the Alexandria database"}, "values": {"sites": {"Ru": {"isomer_shift_mm_per_s": -0.45, "quadrupole_coupling_mm_per_s": 0.46, "Vzz_1e21_V_per_m2": 5.91, "asymmetry": 0.94, "Vzz_axis": "along b"}}}, "ground_state": {"method": "r²SCAN", "program": "dft", "energy_above_hull_meV_per_atom": 9, "magnetic_order": "none"}, "notes_on_the_results": {"notes": ["By Löwdin's projections, Ru's d orbitals hold 7.55 electrons, and dxy + dx²−y² − (dxz + dyz)/2 − dz² is −0.24, with z along the axis of Vzz. These counts move charge from anions to cations, so they compare only between sites with like neighbours, and to about 0.03 electron. A positive imbalance makes Vzz more positive, but uneven p orbitals, which aren't counted, often outweigh it."]}, "run_times": {"this_property": ["r²SCAN single point with electric field gradients, 2 runs (12 atoms): 12 s (432 k-points) and 22 s (864 k-points) on 16 vCPUs (AMD EPYC).", "r²SCAN single point (12 atoms, 432 k-points): 17 s on 16 vCPUs (AMD EPYC).", "Together these used 14 vCPU-minutes."]}}